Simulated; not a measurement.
{"formula": "Cr3Ir", "space_group": "Pm-3n", "property": "formation and cohesive energy", "units": {"formation energy": "eV per atom", "cohesive energy": "eV per atom"}, "notes": ["The measured volume is a single paper's, mostly at room temperature, and other papers' can differ from it by 1 or 2%.", "These energies are for 0 K, without zero-point motion, and without spin–orbit coupling unless their method names it.", "The starting structure is a measured one from the Crystallography Open Database, with 8 atoms in the primitive cell.", "Each ground state has the lowest of a few collinear magnetic orders, which needn't be the real crystal's.", "A method without structure_from relaxed the crystal itself. Its time sums all of its runs on this crystal, with any search of magnetic orders. A method with structure_from starts from that ground state, whose runs its time leaves out, and so does one with relaxed_again_from, which then relaxes the crystal by its own method. Runs on elements and free atoms, which many crystals share, are mostly left out too. Machines differ, so like runs' times can differ severalfold. K-points are counted before symmetry."], "calculated": {"the local density approximation": [{"method": "LDA", "program": "our DFT code", "notes": ["Its PAW files were made for PBE, and in tests two programs' LDA formation energies typically differed by 0.01 eV per atom, and by 0.02 in oxides."], "values": {"formation energy": -0.066}, "volume_above_measured_percent": -8.0, "magnetic_order": "none", "vCPU_hours": 0.49, "longest_run": "Our DFT code, LDA single point (16 atoms, 250 k-points, spin-polarised, light settings): 48 s on 4 vCPUs (AMD EPYC)"}], "GGAs": [{"method": "AM05", "program": "VASP 6.6.1", "values": {"formation energy": -0.068}, "volume_above_measured_percent": -6.4, "magnetic_order": "none"}, {"method": "BLYP", "program": "our DFT code", "values": {"formation energy": -0.099}, "volume_above_measured_percent": 3.6, "magnetic_order": "antiferromagnetic", "vCPU_hours": 1.1, "longest_run": "Our DFT code, BLYP single point (16 atoms, 250 k-points, spin-polarised, light settings): 74 s on 4 vCPUs (AMD EPYC)"}, {"method": "PBE", "program": "our DFT code", "values": {"formation energy": -0.075}, "volume_above_measured_percent": -1.0, "magnetic_order": "antiferromagnetic", "vCPU_hours": 0.88, "longest_run": "Our DFT code, PBE single point (16 atoms, 250 k-points, spin-polarised, light settings): 93 s on 4 vCPUs (Intel Xeon)"}, {"method": "PBEsol", "program": "our DFT code", "values": {"formation energy": -0.066}, "volume_above_measured_percent": -5.8, "magnetic_order": "none", "vCPU_hours": 0.79, "longest_run": "Our DFT code, PBEsol single point (16 atoms, 250 k-points, spin-polarised, light settings): 74 s on 4 vCPUs (Intel Xeon)"}, {"method": "revPBE", "program": "our DFT code", "values": {"formation energy": -0.08}, "volume_above_measured_percent": 1.0, "magnetic_order": "antiferromagnetic", "vCPU_hours": 0.85, "longest_run": "Our DFT code, revPBE single point (16 atoms, 250 k-points, spin-polarised, light settings): 79 s on 4 vCPUs (AMD EPYC)"}, {"method": "RPBE", "program": "our DFT code", "values": {"formation energy": -0.081}, "volume_above_measured_percent": 1.8, "magnetic_order": "antiferromagnetic", "vCPU_hours": 0.88, "longest_run": "Our DFT code, RPBE single point (16 atoms, 250 k-points, spin-polarised, light settings): 74 s on 4 vCPUs (AMD EPYC)"}], "GGAs with dispersion forces": [{"method": "BEEF-vdW", "program": "VASP 6.6.1", "values": {"formation energy": -0.057}, "volume_above_measured_percent": 0.8, "magnetic_order": "antiferromagnetic"}, {"method": "optB86b-vdW", "program": "VASP 6.6.1", "values": {"formation energy": -0.065}, "volume_above_measured_percent": -3.3, "magnetic_order": "antiferromagnetic"}, {"method": "optB88-vdW", "program": "VASP 6.6.1", "values": {"formation energy": -0.077}, "volume_above_measured_percent": -1.3, "magnetic_order": "antiferromagnetic"}, {"method": "PBE+D3", "program": "our DFT code", "values": {"formation energy": -0.061}, "volume_above_measured_percent": -4.0, "magnetic_order": "antiferromagnetic", "vCPU_hours": 1.0, "longest_run": "Our DFT code, PBE+D3 single point (16 atoms, 250 k-points, spin-polarised, light settings): 91 s on 4 vCPUs (Intel Xeon)"}, {"method": "rev-vdW-DF2", "program": "VASP 6.6.1", "values": {"formation energy": -0.065}, "volume_above_measured_percent": -3.2, "magnetic_order": "antiferromagnetic"}, {"method": "revPBE+D3", "program": "our DFT code", "values": {"formation energy": -0.055}, "volume_above_measured_percent": -5.0, "magnetic_order": "antiferromagnetic", "vCPU_hours": 1.1, "longest_run": "Our DFT code, revPBE+D3 single point (16 atoms, 250 k-points, spin-polarised, light settings): 1.7 min on 4 vCPUs (AMD EPYC)"}, {"method": "rVV10", "program": "VASP 6.6.1", "values": {"formation energy": -0.045}, "volume_above_measured_percent": 0.6, "magnetic_order": "antiferromagnetic"}, {"method": "vdW-DF-cx", "program": "VASP 6.6.1", "values": {"formation energy": -0.063}, "volume_above_measured_percent": -4.7, "magnetic_order": "antiferromagnetic, undecided"}, {"method": "vdW-DF2", "program": "VASP 6.6.1", "values": {"formation energy": -0.063}, "volume_above_measured_percent": 6.2, "magnetic_order": "antiferromagnetic"}, {"method": "vdW-DF3-opt2", "program": "VASP 6.6.1", "values": {"formation energy": -0.063}, "volume_above_measured_percent": -3.6, "magnetic_order": "antiferromagnetic, undecided"}], "meta-GGAs": [{"method": "LAK", "program": "VASP 6.6.1", "values": {"formation energy": -0.007}, "volume_above_measured_percent": 8.3, "magnetic_order": "antiferromagnetic"}, {"method": "MS2", "program": "VASP 6.6.1", "notes": ["In our tests on magnetic metals, MS2's runs in VASP on one structure settled in states up to 0.17 eV per atom apart."], "values": {"formation energy": -0.059}, "volume_above_measured_percent": -1.2, "magnetic_order": "antiferromagnetic"}, {"method": "OFR2", "program": "VASP 6.6.1", "notes": ["In our tests this functional took one or more elements, which it isn't run on, to energies that seem too low by over 0.1 eV per atom. A compound could do the same."], "values": {"formation energy": -0.07}, "volume_above_measured_percent": -2.5, "magnetic_order": "antiferromagnetic"}, {"method": "r²SCAN", "program": "our DFT code", "values": {"formation energy": -0.036, "cohesive energy": 4.43}, "volume_above_measured_percent": 2.0, "magnetic_order": "antiferromagnetic", "vCPU_hours": 2.0, "longest_run": "Our DFT code, r²SCAN single point (8 atoms, 500 k-points, spin-polarised, light settings): 67 s on 4 vCPUs (Intel Xeon)"}, {"method": "r²SCAN", "program": "VASP 6.6.1", "values": {"formation energy": -0.039, "cohesive energy": 4.42}, "volume_above_measured_percent": 1.9, "magnetic_order": "antiferromagnetic"}, {"method": "r²SCAN+D3", "program": "our DFT code", "values": {"formation energy": -0.037}, "volume_above_measured_percent": 0.2, "magnetic_order": "antiferromagnetic", "vCPU_hours": 1.6, "longest_run": "Our DFT code, r²SCAN+D3 single point (16 atoms, 250 k-points, spin-polarised, light settings): 80 s on 4 vCPUs (AMD EPYC)"}, {"method": "r²SCAN+D4", "program": "our DFT code", "values": {"formation energy": -0.043}, "volume_above_measured_percent": 0.8, "magnetic_order": "antiferromagnetic", "vCPU_hours": 1.7, "longest_run": "Our DFT code, r²SCAN+D4 single point (16 atoms, 250 k-points, spin-polarised, light settings): 96 s on 4 vCPUs (AMD EPYC)"}, {"method": "r²SCAN+rVV10", "program": "our DFT code", "values": {"formation energy": -0.033, "cohesive energy": 4.74}, "volume_above_measured_percent": 0.7, "magnetic_order": "antiferromagnetic", "vCPU_hours": 1.8, "longest_run": "Our DFT code, r²SCAN+rVV10 single point (8 atoms, 500 k-points, spin-polarised, light settings): 43 s on 4 vCPUs (AMD EPYC)"}, {"method": "SCAN", "program": "VASP 6.6.1", "values": {"formation energy": -0.099}, "volume_above_measured_percent": -1.2, "magnetic_order": "antiferromagnetic"}, {"method": "r²SCAN+rVV10, corrected for spin–orbit coupling", "program": "our DFT code", "structure_from": "r²SCAN+rVV10", "spin_orbit_shift_from": {"formation energy": "r²SCAN+rVV10+SOC in our DFT code"}, "values": {"formation energy": -0.04}, "vCPU_hours": 2.1, "longest_run": "Our DFT code, r²SCAN+rVV10+SOC single point with density of states (8 atoms, 6×6×6 k-mesh, 12×12×12 k-mesh for the density of states): 8.0 min on 16 vCPUs (Intel Xeon)"}, {"method": "r²SCAN, corrected for spin–orbit coupling", "program": "our DFT code", "structure_from": "r²SCAN", "spin_orbit_shift_from": {"formation energy": "r²SCAN+SOC in our DFT code"}, "values": {"formation energy": -0.044}, "vCPU_hours": 2.2, "longest_run": "Our DFT code, r²SCAN+SOC single point with density of states (8 atoms, 6×6×6 k-mesh, 12×12×12 k-mesh for the density of states): 8.1 min on 16 vCPUs (Intel Xeon)"}], "hybrid functionals": [{"method": "B3LYP", "program": "our DFT code", "values": {"formation energy": 0.015}, "volume_above_measured_percent": 14.5, "magnetic_order": "ferrimagnetic", "vCPU_hours": 9.4, "longest_run": "Our DFT code, B3LYP relaxation (8 atoms, 128 k-points, spin-polarised, 6 steps): 11 min on 16 vCPUs (AMD EPYC)"}, {"method": "HSE06", "program": "our DFT code", "values": {"formation energy": 0.1}, "volume_above_measured_percent": 12.1, "magnetic_order": "antiferromagnetic", "vCPU_hours": 6.0, "longest_run": "Our DFT code, HSE06 relaxation (8 atoms, 128 k-points, spin-polarised, 5 steps): 4.4 min on 16 vCPUs (AMD EPYC)"}, {"method": "HSE06+D3", "program": "our DFT code", "values": {"formation energy": 0.123}, "volume_above_measured_percent": 5.8, "magnetic_order": "antiferromagnetic", "vCPU_hours": 5.8, "longest_run": "Our DFT code, HSE06+D3 relaxation (8 atoms, 128 k-points, spin-polarised, 5 steps): 5.4 min on 16 vCPUs (AMD EPYC)"}, {"method": "HSEsol", "program": "our DFT code", "values": {"formation energy": 0.104}, "volume_above_measured_percent": 6.7, "magnetic_order": "antiferromagnetic", "vCPU_hours": 8.3, "longest_run": "Our DFT code, HSEsol relaxation (8 atoms, 128 k-points, spin-polarised, 5 steps): 4.6 min on 16 vCPUs (AMD EPYC)"}, {"method": "PBE0", "program": "our DFT code", "values": {"formation energy": 0.112}, "volume_above_measured_percent": 11.7, "magnetic_order": "ferrimagnetic", "vCPU_hours": 9.8, "longest_run": "Our DFT code, PBE0 relaxation (8 atoms, 128 k-points, spin-polarised, 6 steps): 9.0 min on 16 vCPUs (AMD EPYC)"}, {"method": "r²SCAN0", "program": "our DFT code", "values": {"formation energy": 0.085}, "volume_above_measured_percent": 14.7, "magnetic_order": "antiferromagnetic", "vCPU_hours": 14, "longest_run": "Our DFT code, r²SCAN0 relaxation (8 atoms, 128 k-points, spin-polarised, 6 steps): 9.5 min on 16 vCPUs (AMD EPYC)"}, {"method": "r²SCANh", "program": "our DFT code", "values": {"formation energy": 0.052}, "volume_above_measured_percent": 8.2, "magnetic_order": "ferrimagnetic", "vCPU_hours": 7.9, "longest_run": "Our DFT code, r²SCANh relaxation (8 atoms, 128 k-points, spin-polarised, 5 steps): 8.6 min on 16 vCPUs (Intel Xeon)", "notes_on_the_results": {"notes": ["Its ground state is ferrimagnetic by opposed spins, unequal in size or number, on sites that are all alike in the starting structure."]}}, {"method": "HSE06, corrected for spin–orbit coupling", "program": "our DFT code", "structure_from": "HSE06", "spin_orbit_shift_from": {"formation energy": "r²SCAN+SOC in our DFT code"}, "values": {"formation energy": 0.093}, "vCPU_hours": 1.4, "longest_run": "Our DFT code, r²SCAN+SOC single point with density of states (8 atoms, 6×6×6 k-mesh, 12×12×12 k-mesh for the density of states): 5.2 min on 16 vCPUs (AMD EPYC)"}]}, "without_a_value": [{"methods": ["PBE+U in our DFT code"], "why": "Our set-up doesn't run it: PBE+U's Hubbard U and elements' energies were fitted to oxides, and don't hold in an alloy."}, {"methods": ["revTPSS in VASP"], "why": "It gave no result. The electrons did not reach self-consistency."}]}